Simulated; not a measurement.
{"material": "amorphous SiO₂/largely crystalline HfO₂ with an oxide layer of 75% Po and 25% Ra", "family": "dipole layers between amorphous silica and largely crystalline hafnia", "design": {"dopant": "Ra", "codopant": "Po", "share": 75}, "added_cations_1e14_per_cm2": {"Po": 5.44, "Ra": 1.81}, "method": "Learned potentials made this structure. NEP89 quenched the two films, and PET-MAD relaxed them, and then, with every mass set to 25 u, melted the middle of the stack at 5000 K, held it at 3200 K for 4.5 ps, cooled it to 1400 K in 9 ps and then to 100 K, and relaxed it. r²SCAN at 500 eV (PAW, Γ point, dipole correction) then relaxed it for up to 12 steps, towards 0.12 eV/Å. Atoms tagged 0 stayed where the potentials put them, and those tagged 2 moved as one body. The undoped stacks' and crystalline oxides' values were calculated beforehand in the DFT code, with the same PAW files. A threshold shift is the vacuum step of a blank, which is the same stack with a layer of HfO₂, less this stack's.", "check_against_measurements": "This method missed its check: for six elements, differences between mean shifts were 0.32 V off, where 0.25 was allowed and predicting no change gives 0.44. That supports a large change's direction, and not its size. The other quantities are unchecked. No measured shift was compared for Po. No measured shift was compared for Ra.", "limits": "There is no silicon channel, gate metal or fixed charge, and the layer was put at the interface by hand. The potentials have no explicit long-range electrostatics. PET-MAD's energies favour large dipoles more than r²SCAN's do, so it probably exaggerates differences between layers. The slab's free faces can set its gap. The melt's height is fixed by an assumed volume for each oxide, which the added thickness mostly repeats.", "note": "This is one small glass. Its step scatters from glass to glass by 0.6 to 1.2 V, depending on the layer, so only the mean of many is a prediction. A state's shares are as the DFT code divides it among the atoms, and another division would give other shares.", "zero_of_the_shifts": "The blank only adds HfO₂ to HfO₂, which should shift nothing, yet its vacuum step lies 0.26 ± 0.05 V from that of the stack with no layer, for an unknown cause. So the zero of these shifts is unsure by about that much, and those from the blank were mostly more negative than the measured ones.", "threshold_shift_of_all_cells_V": {"mean": -1.266, "standard_error": 0.074, "cells": 126, "mean_from_the_stack_with_no_layer": -0.997}, "r2SCAN": {"vacuum_step_hafnia_less_silica_eV": 0.438, "slab_gap_eV": 2.534, "highest_filled_state_shares": {"O": 0.94, "Si": 0.0, "Hf": 0.06, "Po": 0.0, "Ra": 0.0}, "lowest_empty_state_shares": {"O": 0.49, "Si": 0.02, "Hf": 0.01, "Po": 0.48, "Ra": 0.0}, "threshold_shift_V": -2.292, "largest_force_left_eV_per_angstrom": 0.158, "dopants": {"Po": {"effective_coordination_number": 3.76, "oxygen_bond_angstrom": 2.069, "share_of_its_oxygens_on_Si": 0.47, "share_of_its_oxygens_on_Hf": 0.26}, "Ra": {"effective_coordination_number": 7.49, "oxygen_bond_angstrom": 2.862, "share_of_its_oxygens_on_Si": 0.25, "share_of_its_oxygens_on_Hf": 0.75}}, "Si_O_Si_bridges": 42, "oxygens_on_one_Si": 13, "O_O_bonds": 0}, "structure_from_the_learned_potentials": {"cell_angstrom": [10.5, 10.5, 30.0], "elements": "O O O O O O O O O O Si O O Si O Si O Si Si Si O O Si O Si Si O O O O O O O O O Si Si Si Si O O O O Si Si Si Si O O O O O O Si O Si Si Si O Si Si O O O Si O O O O O O O Hf O O Hf O O O Hf Hf O Hf O Hf Hf Hf Hf O Hf O O Hf O O O Hf Hf Hf O O O O O O O O O O O O Hf Hf O Hf Hf O O O Hf O O Hf O O O O O Hf O O O O O O Hf O O Hf O O O O Hf O O O Po O O O O O Po Ra O Po O Po O O O Ra Po O Po", "tags": "0000001010011001100101110011100000010111111100110101001010111010101111111112112222111122112121221122222111122212112212111111212121221221221122221111111111111111111111", "positions_angstrom": [[5.554, 1.892, 6.367], [6.562, 4.452, 5.859], [10.26, 9.547, 7.805], [0.335, 1.472, 8.923], [4.855, 10.169, 7.732], [3.696, 0.195, 5.391], [0.432, 3.4, 12.597], [0.95, 10.071, 5.478], [1.506, 8.183, 12.324], [6.982, 8.707, 7.833], [5.445, 3.518, 6.662], [4.815, 6.618, 14.207], [4.474, 0.728, 11.678], [2.313, 3.588, 6.295], [0.058, 5.784, 8.07], [3.53, 7.391, 9.775], [1.979, 5.469, 12.303], [0.138, 5.9, 6.456], [1.889, 1.726, 8.527], [6.172, 0.085, 14.25], [4.656, 7.613, 8.637], [2.442, 6.348, 9.176], [0.893, 6.679, 12.13], [10.023, 4.894, 15.422], [2.177, 0.62, 5.851], [10.296, 10.442, 9.133], [4.843, 4.496, 20.924], [2.016, 0.264, 11.906], [8.83, 2.234, 11.653], [8.821, 9.131, 5.774], [3.919, 3.954, 6.204], [5.776, 3.847, 8.251], [0.394, 7.495, 6.106], [2.238, 0.575, 7.46], [6.264, 9.827, 5.591], [5.919, 0.197, 11.205], [7.304, 8.705, 6.219], [3.081, 1.392, 11.338], [0.964, 5.703, 9.422], [10.256, 6.532, 13.254], [7.982, 3.451, 9.491], [6.355, 5.5, 10.303], [2.807, 8.828, 10.114], [1.631, 3.977, 11.706], [7.601, 5.665, 6.302], [6.919, 4.729, 9.055], [8.118, 1.968, 10.197], [6.597, 10.115, 12.596], [7.612, 5.646, 7.924], [4.114, 6.949, 11.222], [9.173, 5.46, 5.855], [8.782, 0.578, 9.56], [2.057, 3.175, 7.843], [10.387, 9.056, 6.262], [0.329, 9.576, 10.372], [5.102, 0.3, 6.248], [9.293, 5.608, 14.215], [5.566, 8.991, 8.597], [1.183, 4.236, 10.154], [1.706, 9.338, 11.179], [9.388, 3.056, 12.903], [7.103, 7.134, 5.764], [8.22, 6.729, 14.715], [1.957, 2.213, 5.429], [1.49, 9.476, 17.835], [1.336, 4.87, 5.945], [5.795, 9.486, 10.128], [6.024, 1.696, 13.688], [2.836, 2.905, 11.893], [0.271, 6.589, 10.627], [2.894, 1.516, 9.749], [6.614, 1.472, 10.527], [4.85, 2.988, 19.571], [6.79, 9.029, 14.726], [8.298, 6.995, 20.926], [1.309, 7.254, 23.076], [6.179, 9.564, 18.666], [6.22, 6.867, 18.766], [8.309, 5.888, 24.552], [10.059, 4.589, 24.181], [4.812, 2.005, 23.08], [4.812, 5.886, 24.549], [10.046, 5.925, 20.483], [8.398, 1.739, 20.88], [1.565, 3.009, 19.163], [1.454, 6.176, 17.58], [6.557, 9.838, 24.178], [6.562, 4.592, 24.179], [1.301, 1.778, 20.833], [6.602, 0.156, 20.359], [6.558, 8.365, 22.787], [1.322, 6.907, 20.982], [1.308, 2.003, 23.081], [8.432, 4.548, 20.427], [1.308, 8.694, 24.602], [8.307, 0.636, 24.556], [4.701, 8.28, 19.061], [10.194, 0.256, 20.492], [10.057, 9.84, 24.18], [3.06, 3.115, 22.795], [10.06, 3.115, 22.793], [8.306, 8.695, 24.599], [4.813, 3.445, 24.606], [8.448, 9.792, 20.136], [6.97, 7.301, 12.192], [4.728, 7.034, 20.843], [0.383, 10.381, 18.574], [4.806, 0.636, 24.551], [10.059, 8.365, 22.789], [3.059, 8.366, 22.789], [1.226, 4.511, 20.389], [8.309, 7.253, 23.074], [3.052, 5.65, 20.513], [8.162, 3.246, 17.112], [4.808, 7.254, 23.075], [3.06, 4.589, 24.182], [1.966, 9.972, 16.279], [1.31, 5.884, 24.55], [4.569, 8.115, 16.755], [6.583, 5.74, 20.428], [4.691, 9.652, 20.624], [3.174, 1.667, 18.914], [10.094, 3.216, 16.61], [3.042, 6.703, 18.725], [8.31, 3.446, 24.606], [6.482, 1.705, 19.08], [10.056, 5.836, 22.594], [1.298, 9.724, 20.963], [8.309, 2.003, 23.081], [6.404, 4.222, 18.966], [1.309, 3.443, 24.609], [3.052, 0.587, 22.595], [0.825, 8.072, 17.46], [3.059, 5.838, 22.595], [10.055, 0.587, 22.596], [2.956, 0.227, 20.515], [4.809, 8.694, 24.602], [6.556, 0.588, 22.595], [8.116, 2.984, 19.25], [4.735, 1.666, 21.03], [1.306, 0.635, 24.554], [6.561, 5.837, 22.592], [6.562, 3.116, 22.792], [3.058, 9.841, 24.18], [2.462, 1.877, 15.278], [10.081, 2.658, 18.698], [7.039, 0.699, 15.649], [0.589, 0.452, 14.807], [4.587, 10.318, 14.727], [9.347, 2.249, 14.32], [10.399, 1.265, 16.448], [10.141, 6.061, 18.512], [9.715, 9.397, 14.891], [3.85, 1.021, 16.382], [8.385, 8.583, 17.656], [3.32, 4.185, 18.948], [3.533, 7.991, 15.05], [1.264, 4.081, 17.345], [5.568, 5.935, 12.205], [5.108, 2.762, 16.312], [2.519, 6.381, 15.859], [8.593, 4.478, 13.215], [5.123, 5.446, 16.83], [6.94, 2.667, 15.242], [2.89, 9.47, 18.692], [8.238, 8.456, 13.473]]}, "structure_after_r2SCAN": {"cell_angstrom": [10.5, 10.5, 30.0], "elements": "O O O O O O O O O O Si O O Si O Si O Si Si Si O O Si O Si Si O O O O O O O O O Si Si Si Si O O O O Si Si Si Si O O O O O O Si O Si Si Si O Si Si O O O Si O O O O O O O Hf O O Hf O O O Hf Hf O Hf O Hf Hf Hf Hf O Hf O O Hf O O O Hf Hf Hf O O O O O O O O O O O O Hf Hf O Hf Hf O O O Hf O O Hf O O O O O Hf O O O O O O Hf O O Hf O O O O Hf O O O Po O O O O O Po Ra O Po O Po O O O Ra Po O Po", "tags": "0000001010011001100101110011100000010111111100110101001010111010101111111112112222111122112121221122222111122212112212111111212121221221221122221111111111111111111111", "positions_angstrom": [[5.554, 1.892, 6.367], [6.562, 4.452, 5.859], [10.26, 9.547, 7.805], [0.335, 1.472, 8.923], [4.855, 10.169, 7.732], [3.696, 0.195, 5.391], [0.263, 3.36, 12.599], [0.95, 10.071, 5.478], [1.51, 8.168, 12.3], [6.982, 8.707, 7.833], [5.445, 3.518, 6.662], [4.61, 6.509, 14.088], [4.427, 0.729, 11.594], [2.313, 3.588, 6.295], [0.058, 5.784, 8.07], [3.524, 7.328, 9.757], [1.84, 5.429, 12.356], [0.138, 5.9, 6.456], [1.889, 1.726, 8.527], [5.988, 0.132, 14.173], [4.656, 7.613, 8.637], [2.426, 6.316, 9.113], [0.836, 6.69, 12.12], [9.829, 5.071, 15.359], [2.177, 0.62, 5.851], [10.296, 10.442, 9.133], [4.43, 4.29, 20.672], [1.993, 0.234, 11.873], [8.639, 2.278, 11.677], [8.821, 9.131, 5.774], [3.919, 3.954, 6.204], [5.776, 3.847, 8.251], [0.394, 7.495, 6.106], [2.238, 0.575, 7.46], [6.264, 9.827, 5.591], [5.885, 0.252, 11.135], [7.304, 8.705, 6.219], [3.027, 1.399, 11.342], [0.955, 5.69, 9.42], [10.157, 6.661, 13.191], [8.005, 3.449, 9.427], [6.397, 5.476, 10.322], [2.821, 8.778, 10.107], [1.493, 3.949, 11.748], [7.601, 5.665, 6.302], [6.919, 4.729, 9.055], [8.075, 1.985, 10.165], [6.604, 10.29, 12.534], [7.612, 5.646, 7.924], [4.035, 6.759, 11.174], [9.173, 5.46, 5.855], [8.793, 0.586, 9.597], [2.057, 3.175, 7.843], [10.387, 9.056, 6.262], [0.337, 9.55, 10.343], [5.102, 0.3, 6.248], [9.142, 5.76, 14.106], [5.566, 8.991, 8.597], [1.117, 4.226, 10.173], [1.712, 9.304, 11.148], [9.169, 3.182, 12.889], [7.103, 7.134, 5.764], [8.053, 6.861, 14.559], [1.957, 2.213, 5.429], [1.027, 9.3, 17.615], [1.336, 4.87, 5.945], [5.799, 9.492, 10.114], [5.636, 1.741, 13.639], [2.701, 2.875, 11.942], [0.272, 6.609, 10.596], [2.875, 1.552, 9.754], [6.544, 1.501, 10.373], [4.465, 2.801, 19.328], [6.734, 9.133, 14.644], [7.868, 6.773, 20.631], [0.869, 7.033, 22.806], [5.706, 9.391, 18.419], [5.756, 6.662, 18.514], [7.869, 5.667, 24.282], [9.619, 4.368, 23.911], [4.372, 1.784, 22.81], [4.372, 5.664, 24.279], [9.617, 5.688, 20.225], [8.019, 1.525, 20.6], [1.145, 2.794, 18.87], [0.918, 6.048, 17.19], [6.117, 9.617, 23.908], [6.122, 4.371, 23.909], [0.911, 1.545, 20.511], [6.168, -0.056, 20.111], [6.118, 8.144, 22.517], [0.884, 6.679, 20.696], [0.868, 1.782, 22.811], [8.006, 4.321, 20.216], [0.868, 8.473, 24.332], [7.867, 0.415, 24.286], [4.267, 8.074, 18.832], [9.736, 0.022, 20.254], [9.617, 9.618, 23.91], [2.62, 2.894, 22.525], [9.619, 2.894, 22.523], [7.866, 8.474, 24.329], [4.373, 3.224, 24.336], [8.003, 9.568, 19.89], [6.692, 7.499, 12.131], [4.246, 6.815, 20.564], [-0.043, 10.277, 18.302], [4.366, 0.415, 24.281], [9.619, 8.144, 22.519], [2.619, 8.145, 22.519], [0.769, 4.265, 20.115], [7.869, 7.032, 22.804], [2.576, 5.437, 20.244], [7.75, 3.218, 16.869], [4.368, 7.033, 22.805], [2.62, 4.368, 23.912], [1.672, 9.802, 16.101], [0.87, 5.663, 24.28], [4.185, 7.99, 16.578], [6.155, 5.537, 20.17], [4.251, 9.432, 20.396], [2.802, 1.401, 18.508], [9.692, 3.21, 16.359], [2.511, 6.431, 18.378], [7.87, 3.225, 24.336], [6.093, 1.499, 18.844], [9.616, 5.615, 22.324], [0.849, 9.493, 20.692], [7.869, 1.782, 22.811], [6.005, 4.028, 18.723], [0.868, 3.222, 24.339], [2.612, 0.366, 22.325], [0.294, 7.957, 17.167], [2.619, 5.617, 22.325], [9.615, 0.366, 22.326], [2.509, -0.008, 20.277], [4.369, 8.472, 24.332], [6.116, 0.366, 22.325], [7.706, 2.801, 19.017], [4.272, 1.45, 20.742], [0.866, 0.414, 24.284], [6.121, 5.616, 22.322], [6.122, 2.895, 22.522], [2.618, 9.62, 23.91], [2.451, 1.634, 15.248], [9.652, 2.588, 18.388], [6.852, 0.824, 15.521], [0.625, 0.462, 14.688], [4.457, 10.172, 14.61], [8.961, 2.538, 14.347], [10.352, 1.353, 16.214], [9.686, 5.852, 18.234], [9.634, 9.5, 14.598], [3.701, 0.698, 16.467], [7.915, 8.246, 17.477], [2.89, 3.924, 18.761], [3.296, 7.89, 14.832], [0.934, 3.953, 17.076], [5.572, 5.938, 12.217], [4.772, 2.511, 16.475], [2.078, 6.394, 15.493], [8.481, 4.681, 13.03], [4.424, 5.215, 16.7], [6.456, 2.746, 15.21], [2.423, 9.224, 18.467], [8.139, 8.594, 13.372]]}, "run_times": ["melt and quench of 2 cells with the learned potential PET-MAD, 64 runs (166 atoms): 2,063 to 6,003 s each on 4 vCPUs (AMD EPYC, Intel Xeon).", "r²SCAN relaxation, 128 runs (166 atoms): 557 to 3,109 s each on 16 vCPUs (AMD EPYC, Intel Xeon).", "HSE06 single point, 4 runs (166 atoms): 847 to 1,569 s each on 16 vCPUs (AMD EPYC, Intel Xeon)."]}